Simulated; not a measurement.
{"formula": "La3Ga2Al9", "space_group": "Immm", "property": "Bader charges", "method": {"name": "r²SCAN, with Bader's analysis of the density", "program": "our DFT code", "known_error": "In our tests on over 100 crystals, our DFT code's and VASP's mean charges of an element differed by 0.01 e in the median, and by about 0.3 e at most, in perchlorates, where our DFT code's match a calculation with all the electrons."}, "notes": ["Sites are numbered by element in the order of the structure's list, and are given only where an element's atoms differ by 0.05 e or more.", "A Bader charge is not an oxidation state: in a salt it's usually smaller, and in an alloy it also counts how the atoms share the space.", "Our own script averages the atoms' charges, and gives any maximum of the density on a bond between two like atoms of a non-metal or metalloid to those atoms.", "Electrons between the atoms, as in an electride, count as an atom's unless the density has a maximum there."], "values": {"mean_charges_e": {"La": 1.25, "Ga": -1.07, "Al": -0.18}, "charges_of_unlike_sites_e": {"Al1": -0.07, "Al2": -0.21, "Al3": -0.17}, "mean_basin_volumes_Å3": {"La": 23.1, "Ga": 23.6, "Al": 19.7}}, "structure": {"cell": {"a": 4.481, "b": 10.078, "c": 13.006}, "sites": [["La", "2a", 0, 0, 0], ["La", "4i", 0, 0, 0.3176], ["Ga", "4h", 0, 0.2162, 0.5], ["Al", "2d", 0.5, 0, 0.5], ["Al", "8l", 0, 0.2722, 0.1396], ["Al", "8l", 0, 0.3677, 0.3364]], "relaxed_in": "r²SCAN", "starting_structure": "a calculated one from the Alexandria database"}, "ground_state": {"method": "r²SCAN", "program": "our DFT code", "energy_above_hull_meV_per_atom": 48, "magnetic_order": "none"}, "run_times": {"this_property": ["Our DFT code, r²SCAN single point with Bader charges (14 atoms, 288 k-points): 16 s on 16 vCPUs (AMD EPYC)."]}}